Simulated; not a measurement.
{"formula": "Ti4FeNi", "space_group": "F-43m", "property": "plasma frequency and Fermi velocity", "method": {"name": "r²SCAN", "program": "The DFT code and BoltzTraP2 26.3.1", "known_error": "In our tests on 28 metals, its plasma frequencies missed the measured ones by 13% in the median and were mostly too high, most of all in the magnets Fe and FeSn, at 1.7 and 2.6 times the measured."}, "notes": ["BoltzTraP2 interpolated the bands from 72 irreducible k-points. The sums over the Fermi surface are at 300 K, without spin–orbit coupling. The plasma frequency is Drude's, unscreened. All electrons are taken to have one mean free path λ, which isn't calculated. Correlations that make electrons heavier are left out.", "These are the figures of the magnetic order that is given, and can change much with that order.", "The remaining notes are on the crystal's structure and ground state.", "r²SCAN puts the magnetic metals Cr, Fe and Co too low in energy beside many of their compounds, so one that has been made can seem unstable, most of all where that element is among its competing phases.", "r²SCAN can give a metal moments that are too large, or that the real one lacks, and can choose the wrong order."], "values": {"plasma_frequency_eV": 1.25, "rms_fermi_velocity_1e5_m_per_s": 1.33, "resistivity_times_mean_free_path_1e-16_ohm_m2": 45.2, "spin_polarisation_of_current_percent": -18}, "structure": {"cell": {"a": 11.3}, "sites": [["Ti", "16e", 0.1337, 0.1337, 0.1337], ["Ti", "24f", 0.305, 0, 0], ["Ti", "24g", 0.5643, 0.25, 0.25], ["Fe", "16e", 0.9174, 0.9174, 0.9174], ["Ni", "16e", 0.3484, 0.3484, 0.3484]], "relaxed_in": "r²SCAN", "starting_structure": "a calculated one from the Materials Project"}, "ground_state": {"method": "r²SCAN", "program": "dft", "energy_above_hull_meV_per_atom": 8, "magnetic_order": "ferrimagnetic"}, "notes_on_the_results": {"notes": ["The mean plasma frequency is 0.80 eV for the majority spin and 0.96 eV for the minority spin, which add in squares. In these sums the two spins have 0.28 and 0.23 states per eV and atom, with root-mean-square velocities of 1.15 and 1.52 × 10⁵ m/s. With one relaxation time, the current's spin polarisation is 18%, in favour of the minority spin."]}, "run_times": {"this_property": ["r²SCAN single point with band energies, 7 runs (24 atoms, 432 k-points, spin-polarised): from 75 s (bands at 16 k-points) to 5.8 min (bands at 160 k-points) on 16 vCPUs (Intel Xeon), summing to 25 min.", "BoltzTraP2, band interpolation and Boltzmann transport, 3 runs (24 atoms): from 6 s (26 bands, 16 irreducible k-points) to 11 s (27 bands, 72 irreducible k-points) on 4 vCPUs, summing to 23 s.", "Together these used 6.6 vCPU-hours."]}}